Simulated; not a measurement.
{"formula": "Ta6NbGa", "space_group": "Pm-3", "property": "relaxed structure and formation energy", "method": {"name": "r²SCAN", "program": "dft", "known_error": "On alloys and other crystals with few anions or none in our tests, it missed measured formation enthalpies by 0.05 eV per atom and volumes by 1.5% on average. Its competing phases and elements may have used any of our builds. Put on one zero, their energies agreed within 0.13 meV per atom in nine of ten, but about one magnetic run in fifty ended in another state."}, "notes": ["A learned potential took the relaxation's first steps, and DFT finished it. No distortion of lower symmetry was looked for, except any that an order of spins or orbitals brings, so the crystal may be unstable against one.", "The values with spin–orbit coupling rest on a further run, with no atom moved. All the others leave it out.", "The hull is built from a list of measured and predicted phases of these elements, in the same method. Most of those were relaxed by a learned potential and then loosely by DFT, which in a few left the potential's cell as it was.", "In our tests the cohesive energies of 22 transition metals missed by 0.4 eV per atom on average, and a compound carries its elements' errors in proportion.", "The states at the Fermi level are averaged over about 0.1 eV.", "The formation energy is relative to bcc Ta, bcc Nb and α-Ga.", "Our list of phases has no other structure of this formula, so none was compared."], "values": {"formation_energy_eV_per_atom": -0.078, "energy_above_hull_meV_per_atom": 68, "cohesive_energy_eV_per_atom": 7.2, "band_gap_eV": 0.0, "states_at_fermi_level_per_eV_per_atom": 0.66, "unenhanced_sommerfeld_coefficient_mJ_per_K2_per_mol_of_atoms": 1.55, "density_g_per_cm3": 14.59, "volume_Å3_per_atom": 17.76, "magnetic_order": "none", "formation_energy_with_spin_orbit_eV_per_atom": -0.078, "band_gap_with_spin_orbit_eV": 0.0, "states_at_fermi_level_with_spin_orbit_per_eV_per_atom": 0.65, "dimensions_of_bonding": 3, "is_polar": false, "nearest_neighbours_Å": {"Ta–Ta": 2.59, "Ta–Nb": 2.91, "Ta–Ga": 2.92}, "neighbours": {"Ta": "10 Ta (1 at 2.59, 1 at 2.63 and 8 at 3.20 Å), 2 Nb at 2.91 Å and 2 Ga at 2.92 Å", "Nb": "12 Ta at 2.91 Å [icosahedron]", "Ga": "12 Ta at 2.92 Å [icosahedron]"}, "lowest_mixture_of_other_formulas": [{"formula": "Ta", "space_group": "P-42_1m", "share_of_atoms": 0.688, "formation_energy_eV_per_atom": -0.01, "lies_below_the_elements_reference": true, "structure_is_from": "the Materials Project"}, {"formula": "TaNb2Ga2", "space_group": "P4/mbm", "share_of_atoms": 0.312, "formation_energy_eV_per_atom": -0.445, "structure_is_from": "OQMD"}], "energy_above_that_mixture_meV_per_atom": 68}, "structure": {"cell": {"a": 5.219}, "sites": [["Ta", "6f", 0.248, 0, 0.5], ["Nb", "1a", 0, 0, 0], ["Ga", "1b", 0.5, 0.5, 0.5]], "relaxed_in": "r²SCAN", "before_relaxation": {"source": "a calculated one from the Alexandria database", "space_group": "Pm-3", "cell": {"a": 5.249}, "sites": [["Ta", "6f", 0.2479, 0, 0.5], ["Nb", "1a", 0, 0, 0], ["Ga", "1b", 0.5, 0.5, 0.5]]}}, "notes_on_the_results": {"notes": ["No lower state came from starting with parallel spins."]}, "run_times": {"relaxation_and_ground_state": ["The learned potential PET-MAD, first guess at the structure, which DFT may not use (8 atoms): 15 s on 4 vCPUs (AMD EPYC).", "r²SCAN single point, 5 runs (8 atoms): from 6 s (250 k-points, light settings) to 11 s (250 k-points, spin-polarised, light settings) on 4 vCPUs (AMD EPYC), summing to 48 s.", "r²SCAN relaxation (8 atoms, 250 k-points, 4 steps): 13 s on 4 vCPUs (AMD EPYC).", "r²SCAN single point with band energies (8 atoms, 432 k-points, bands at 100 k-points): 17 s on 4 vCPUs (AMD EPYC).", "r²SCAN single point with density of states (8 atoms, 128 k-points, 1,024-point k-mesh for the density of states): 12 s on 4 vCPUs (AMD EPYC).", "r²SCAN+SOC single point with density of states (8 atoms, 128 k-points, 1,024-point k-mesh for the density of states): 11 s on 16 vCPUs (AMD EPYC).", "Together these used 9.9 vCPU-minutes."]}}